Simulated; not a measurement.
{"formula": "SrLa4Se5", "space_group": "I4/mmm", "property": "orbital make-up of the electronic states", "method": {"name": "r²SCAN+rVV10, with Löwdin's projections of the states", "program": "our DFT code", "known_error": "In our tests on 61 crystals, our DFT code and VASP agreed within 0.05 eV on a centre and 1 point on a share nine times in ten, but another choice of orbitals often changes a share by 10 to 60% of itself, and typically moves a centre by 0.1 eV, or by 0.3 for an early metal's d and 0.7 for a metal's p."}, "notes": ["Our DFT code projects the states on free atoms' orbitals, made orthogonal by Löwdin's method, and our own script averages over energy, so counts and shares are approximate.", "A shell's centre is the mean energy of the middle 80% of its filled states, over all its element's atoms, and its marks are the means around their 10% and 90% points. Its count includes its share of the bonds, so a formally empty shell has one too.", "Energies are from the Fermi level, and states are counted down to −12 eV, or −17 for La 5d and Se 4p. A shell may have gaps between its marks, so its centre is a mean and needn't be a level. Weight in a distant band can pull a mark far out, and the centre too.", "Densities of states are of both spins, and are converged to about 5%, except beside narrow peaks and in dips. Those at the Fermi level are averaged over about 0.1 eV, so beside a steep edge they take in its tail.", "The rest of the states lies in shells that aren't named, such as most elements' outer s, or in no orbital, as between the atoms. Most metals' empty p shells aren't projected on, so their neighbours' counts and shares take in part of that weight.", "The empty d shell of Sr is projected on for the shares, and not for the counts.", "The d shells of Sr and La are wide enough to take in part of the neighbours' states, so their weight in the filled states and at the Fermi level can be too high.", "The f shell of La is empty in the free atom, so its count is mixed in from other states, and its weight in the filled states and at the Fermi level depends much on the projection.", "These states are calculated without spin–orbit coupling, which would split Se 4p."], "values": {"filled_shells": {"La 5d": {"electrons_per_atom": 2.1, "centre_eV": null, "lower_mark_eV": null, "upper_mark_eV": -0.3}, "La 4f": {"electrons_per_atom": 0.2, "centre_eV": -2.32, "lower_mark_eV": -4.7, "upper_mark_eV": -0.1}, "Se 4p": {"electrons_per_atom": 4.6, "centre_eV": -4.36, "lower_mark_eV": -5.3, "upper_mark_eV": -3.7}}, "states_at_the_fermi_level_per_eV_per_atom": 0.52, "mean_states_per_eV_per_atom_in_ranges_from_the_fermi_level": {"−1.5 to 0 eV": 0.26, "−0.3 to 0 eV": 0.44, "0 to 0.3 eV": 0.58, "0 to 1.5 eV": 1.44}, "shares_at_the_fermi_level_percent": {"La 5d": 68, "La 4f": 16, "Se 4p": 6, "Sr 4d": 5, "the rest": 5}, "states_at_the_fermi_level_per_eV_per_atom_of_its_element": {"Sr 4d": 0.25, "La 5d": 0.88, "La 4f": 0.21, "Se 4p": 0.06}}, "structure": {"cell": {"a": 4.311, "c": 30.59}, "sites": [["Sr", "2a", 0, 0, 0], ["La", "4e", 0, 0, 0.2005], ["La", "4e", 0, 0, 0.3983], ["Se", "2b", 0, 0, 0.5], ["Se", "4e", 0, 0, 0.1], ["Se", "4e", 0, 0, 0.2997]], "relaxed_in": "r²SCAN+rVV10", "starting_structure": "a calculated one from the Alexandria database"}, "ground_state": {"method": "r²SCAN+rVV10", "program": "our DFT code", "energy_above_hull_meV_per_atom": 15, "magnetic_order": "none"}, "notes_on_the_results": {"notes": ["Part of La 5d lies far down, among the s bands, which pull its lower mark down to −9.3 eV, and can pull its centre too, which comes out at −3.30 eV, so neither is given as a value.", "Within 1.5 eV of the Fermi level the density of states, per eV and atom and averaged over about 0.1 eV, is highest (6.88) at the upper end of that range. Within 1.5 eV of the Fermi level it is lowest (0.066) at the lower end of that range."]}, "run_times": {"this_property": ["Our DFT code, r²SCAN+rVV10 single point with density of states, 2 runs (10 atoms, 8×8×8 k-mesh, 15×15×15 k-mesh for the density of states): 47 to 50 s each on 16 vCPUs (AMD EPYC).", "Of these, the runs added for the analysis of the shells (methods run: r²SCAN+rVV10) used 13 vCPU-minutes.", "Of these, the runs added for the analysis of the Fermi level (methods run: r²SCAN+rVV10) used 13 vCPU-minutes.", "A calculation may also rest on runs that weren't added for it."]}}